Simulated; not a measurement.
{"formula": "KNaCoCl4", "space_group": "P2_1/m", "property": "band gap", "method": {"name": "HSE06, without phonons or spin–orbit coupling", "program": "dft", "known_error": "In our tests on 44 magnetic insulators of 3d metals, HSE06 missed the measured gap, mostly an edge of absorption, by 0.7 eV on average, and was usually too wide."}, "notes": ["Whether the gap is direct is judged in the zone of the magnetic cell, which is twice as large as the crystal's primitive cell and folds its bands.", "Excitations within a partly filled d shell can absorb light far below this gap.", "The remaining notes are on the crystal's structure and ground state.", "r²SCAN+U+rVV10 can choose the wrong magnetic order, or give one to a crystal that really has none."], "values": {"band_gap_eV": 4.74, "gap_type": "indirect, but nearly direct", "least_direct_gap_eV": 4.75, "sizes_of_the_largest_moments_within_atomic_spheres_μB": {"Co": 2.58}}, "structure": {"cell": {"a": 6.669, "b": 6.83, "c": 8.236, "beta": 107.2}, "sites": [["K", "2e", 0.2544, 0.25, 0.4434], ["Na", "2e", 0.2784, 0.25, 0.9442], ["Co", "2e", 0.7342, 0.25, 0.8233], ["Cl", "2e", 0.9248, 0.25, 0.637], ["Cl", "2e", 0.9525, 0.25, 0.0901], ["Cl", "4f", 0.4992, 0.4978, 0.2273]], "relaxed_in": "r²SCAN+U+rVV10 (U = 2.3 eV on Co)", "starting_structure": "a calculated one from the Alexandria database"}, "ground_state": {"method": "r²SCAN+U+rVV10", "program": "dft", "energy_above_hull_meV_per_atom": 41, "band_gap_eV": 3.69, "magnetic_order": "antiferromagnetic"}, "run_times": {"this_property": ["HSE06 single point with band energies (28 atoms, 12 k-points, bands at 5 k-points, spin-polarised): 86 s on 32 vCPUs (Intel Xeon)."]}}